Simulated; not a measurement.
{"formula": "LuNbO4", "space_group": "P2/c", "property": "point defect", "of": {"defect": "Nb on Lu's site"}, "method": {"name": "HSE06 supercell at one k-point, with the atoms held where r²SCAN left them after a search in PBEsol, and corrected for its size", "program": "VASP 6.6.1, with our DFT code for the band gap and the permittivities, and pydefect 0.10.1 for the correction"}, "notes": ["Charges from +2 to −2 were calculated, in a supercell of 96 atoms whose images lie 10.7 Å apart. There, at one mean-value k-point, away from Γ, VASP relaxed 21 defect structures with PBEsol, and then, with r²SCAN, the best at each charge that the defect held. A relaxation stops, often at its first step in the second functional, once it is predicted to gain under 4 meV more in the first or 8 meV in the second, and that gain is counted. One that runs out of steps may have up to 50 meV left. The size correction (after Kumagai and Oba) uses a static permittivity of 15 to 23 by axis.", "VASP then ran HSE06 on five of the defect's structures and on the perfect cell, with the atoms held. Those are the states that were stable in r²SCAN or might become so, with any other spin that lay lowest in PBEsol but that neither of the two could hold, and the hybrid hasn't tested any other charge. The valence-band top is the perfect cell's highest level, moved by r²SCAN's step from its k-point to the true top, and the gap of 5.0 eV is HSE06's by our DFT code.", "Each charge's spin was chosen at a k-point that splits degenerate levels, and in PBEsol unless another came close there, so a higher one may be the true one. Only the nearest neighbours are listed, so longer bonds may be left out.", "In such a compound of Nb, HSE06's gap may be too wide as well as too narrow, and the levels' depths err with it.", "The remaining notes are on the crystal's structure and ground state.", "In a wide-gap oxide of Ti, V, Nb, Ta, Mo or W, the gap in r²SCAN is typically 0 to 15% below the measured edge of absorption, by our tests."], "caution": "Some of these results are doubtful; see the notes after them.", "values": {"host_band_gap_eV": 4.97, "stable_charges": null, "transition_levels": [{"charges": "+2/+1", "above_valence_band_eV": 2.86, "below_conduction_band_eV": 2.11}, {"charges": "+1/0", "above_valence_band_eV": 4.21, "below_conduction_band_eV": 0.76}]}, "structure": {"cell": {"a": 5.051, "b": 5.358, "c": 5.246, "beta": 95.29}, "sites": [["Lu", "2e", 0, 0.2409, 0.25], ["Nb", "2f", 0.5, 0.7088, 0.25], ["O", "4g", 0.2503, 0.0744, 0.5891], ["O", "4g", 0.2605, 0.4403, 0.9799]], "relaxed_in": "r²SCAN", "starting_structure": "a calculated one from the Materials Project"}, "ground_state": {"method": "r²SCAN", "program": "our DFT code", "energy_above_hull_meV_per_atom": 0, "magnetic_order": "none"}, "notes_on_the_results": {"notes": ["A charge of −2 isn't counted, since its last carriers may belong to the host, and stay near the defect only in so small a cell. But it may be a real state of the defect.", "As the Fermi level rises through the gap, the defect's charge seems to go from +2 to +1, then 0, then −2. (+2/+1) lies 2.86 eV above the valence-band top and 2.11 eV below the conduction-band bottom. (+1/0) lies 4.21 eV above the valence-band top and 0.76 eV below the conduction-band bottom. (0/−2) isn't settled, and came out 4.71 eV above the valence-band top and 0.26 eV below the conduction-band bottom. It takes more than one electron at once, but there the charge −1 lies 0.01 eV higher, so near that a negative U isn't shown.", "Counting from the valence-band top, the study from r²SCAN's energies, in the same gap, has (+2/+1) at 3.05 eV; (+1/0) at 4.07 eV; (0/−1) at 4.41 eV.", "At a charge of +2, it has 8 O at 2.07 to 2.25 Å, where Lu had 8 O at 2.27 to 2.41 Å. At a charge of +1, with one unpaired electron and 93% of the atoms' spin on one Nb, it has 8 O at 2.15 to 2.28 Å, where Lu had 8 O at 2.27 to 2.41 Å. At a charge of 0, with two unpaired electrons and 77% of the atoms' spin on one Nb, it has 8 O at 2.18 to 2.40 Å, where Lu had 8 O at 2.27 to 2.41 Å. At a charge of −2, with two unpaired electrons and 87% of the atoms' spin on four Nb, it has 8 O at 2.17 to 2.41 Å, where Lu had 8 O at 2.27 to 2.41 Å.", "At a charge of −2, HSE06 leaves a force of 1.9 eV/Å, net of any in the perfect cell, on an atom, so that state might gain up to some tenths of an eV by relaxing.", "Where Nb has a partly filled d or f shell, its levels are less sure, since its structures and spins come from semilocal functionals, and a hybrid too can misplace such a shell. That near the conduction-band bottom, and at so high a charge, (0/−2) may not lie in the gap at all, given the error of the correction for the cell's size.", "Another form of this crystal is 5 meV per atom lower, so this one may be unstable to a distortion that this supercell can't hold."], "on_the_method": {"known_error": "This sort of defect wasn't checked systematically, but donors' levels deeper than 0.1 eV were 0.3 eV from measured ones on average, and anion vacancies' 0.5 eV."}}, "run_times": {"this_property": ["Our DFT code, r²SCAN single point (12 atoms, 72 k-points): 8 s on 4 vCPUs (Intel Xeon).", "Our DFT code, HSE06 single point with band energies (12 atoms, 40 k-points, bands at 3 k-points): 52 s on 16 vCPUs (AMD EPYC).", "Our DFT code, r²SCAN single point with band energies (12 atoms, 160 k-points, bands at 4 k-points): 13 s on 4 vCPUs (Intel Xeon).", "Our DFT code, r²SCAN DFPT Γ-point phonons, permittivity and Born charges with their ground state (12 atoms, 72 k-points, further k-points of its own for the field's response): 25 s on 16 vCPUs (AMD EPYC).", "pydefect, finite-size charge corrections, 24 runs: 2 to 3 s each on 4 vCPUs, summing to 53 s.", "Its runs, timed or not, include those on the perfect crystal, and the semilocal search for the defect's structures."]}}